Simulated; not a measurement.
{"formula": "La2CuGe3", "space_group": "P-6m2", "property": "electric field gradients and quadrupole couplings", "method": {"name": "r²SCAN", "program": "dft", "known_error": "In our tests on 74 crystals, 83 quadrupole couplings of various elements lay typically 10% from the measured ones, and within 25% four times in five, though small ones can be far off."}, "notes": ["The gradients are for atoms at rest. Vzz is the tensor's principal value of largest size. A coupling is the size of eQVzz/h, for the isotope's tabulated quadrupole moment Q (Stone, IAEA, INDC(NDS)-0833, 2021). A site's number counts its element's sites in the structure's order."], "caution": "Some of these results are doubtful; see the notes after them.", "values": {"sites": {"La": {"Vzz_1e21_V_per_m2": null}, "Cu": {"Vzz_1e21_V_per_m2": 6.39, "asymmetry": 0.0, "Vzz_axis": "along c", "isotope": "63Cu", "quadrupole_coupling_size_MHz": 34.0, "highest_NQR_line_MHz": 17.0}, "Ge1": {"Vzz_1e21_V_per_m2": -11.4, "asymmetry": 0.0, "isotope": "73Ge", "quadrupole_coupling_size_MHz": 54.2, "highest_NQR_line_MHz": 9.03}, "Ge2": {"Vzz_1e21_V_per_m2": -2.31, "asymmetry": 0.0, "isotope": "73Ge", "quadrupole_coupling_size_MHz": 10.9, "highest_NQR_line_MHz": 1.82}, "Ge3": {"Vzz_1e21_V_per_m2": -11.1, "asymmetry": 0.0, "isotope": "73Ge", "quadrupole_coupling_size_MHz": 52.8, "highest_NQR_line_MHz": 8.8}}}, "structure": {"cell": {"a": 4.305, "c": 8.569}, "sites": [["La", "2g", 0, 0, 0.2409], ["Cu", "1c", "1/3", "2/3", 0], ["Ge", "1d", "1/3", "2/3", 0.5], ["Ge", "1e", "2/3", "1/3", 0], ["Ge", "1f", "2/3", "1/3", 0.5]], "relaxed_in": "r²SCAN", "starting_structure": "a calculated one, made by putting other elements into a structure from the Materials Project or the Crystallography Open Database and relaxing it with the learned potential PET-OMat"}, "ground_state": {"method": "r²SCAN", "program": "dft", "energy_above_hull_meV_per_atom": 72, "magnetic_order": "none"}, "notes_on_the_results": {"notes": ["In 10²¹ V/m², Vzz comes out as −0.24 (asymmetry 0.00) at La. That isn't given as a value, since it changes much with the k-points.", "By Löwdin's projections, Cu's d orbitals hold 9.69 electrons, and dxy + dx²−y² − (dxz + dyz)/2 − dz² is −0.04, with z along the axis of Vzz. These counts move charge from anions to cations, so they compare only between sites with like neighbours, and to about 0.03 electron. A positive imbalance makes Vzz more positive, but uneven p orbitals, which aren't counted, often outweigh it.", "At Ge1, Ge2 and Ge3, a coarser mesh of k-points may change the gradient by up to a quarter, or by 0.04 × 10²¹ V/m² where it is small.", "The remaining notes are on the crystal's structure and ground state.", "The crystal lies 72 meV per atom above another structure of this formula, one from Alexandria in space group Fmmm."]}, "run_times": {"this_property": ["r²SCAN single point with electric field gradients (6 atoms, 3,610 k-points): 15 s on 16 vCPUs (AMD EPYC).", "r²SCAN single point with electric field gradients (6 atoms, 1,800 k-points): 30 s on 4 vCPUs (AMD EPYC).", "r²SCAN single point (6 atoms, 864 k-points): 36 s on 4 vCPUs (Intel Xeon).", "Together these used 8.4 vCPU-minutes."]}}